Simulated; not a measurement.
{"material": "amorphous SiO₂/largely crystalline HfO₂ with an oxide layer of 50% Dy and 50% Ga", "family": "dipole layers between amorphous silica and largely crystalline hafnia", "design": {"dopant": "Ga", "codopant": "Dy", "share": 50}, "added_cations_1e14_per_cm2": {"Dy": 3.63, "Ga": 3.63}, "method": "Learned potentials made this structure. NEP89 quenched the two films, and PET-MAD relaxed them, and then, with every mass set to 25 u, melted the middle of the stack at 5000 K, held it at 3200 K for 4.5 ps, cooled it to 1400 K in 9 ps and then to 100 K, and relaxed it. r²SCAN in our DFT code at 500 eV (PAW, Γ point, dipole correction) then relaxed it for up to 12 steps, towards 0.12 eV/Å. Atoms tagged 0 stayed where the potentials put them, and those tagged 2 moved as one body. The undoped stacks' and crystalline oxides' values were calculated beforehand in our DFT code, with the same PAW files. A threshold shift is the vacuum step of a blank, which is the same stack with a layer of HfO₂, less this stack's. The learned potential is poor for open 4f shells, so it melted Y in place of Dy, and only the DFT relaxation tells the two apart. There Dy is trivalent, with its 4f electrons held in the core, so their levels are left out of the gap.", "check_against_measurements": "This method missed its check: for six elements, differences between mean shifts were 0.32 V off, where 0.25 was allowed and predicting no change gives 0.44. That supports a large change's direction, and not its size. The other quantities are unchecked. Measured with Dy alone, in other stacks: about −0.25 V from a 1 nm cap, of which an unknown share reached the interface (Van Elshocht et al., Journal of Vacuum Science and Technology B 27, 209, 2009). No measured shift was compared for Ga.", "limits": "There is no silicon channel, gate metal or fixed charge, and the layer was put at the interface by hand. The potentials have no explicit long-range electrostatics. PET-MAD's energies favour large dipoles more than r²SCAN's do, so it probably exaggerates differences between layers. The slab's free faces can set its gap. The melt's height is fixed by an assumed volume for each oxide, which the added thickness mostly repeats.", "note": "This is one small glass. Its step scatters from glass to glass by 0.6 to 1.2 V, depending on the layer, so only the mean of many is a prediction. A state's shares are as our DFT code divides it among the atoms, and another division would give other shares.", "caution": "Some of these results are doubtful; see the notes after them.", "zero_of_the_shifts": "The blank only adds HfO₂ to HfO₂, which should shift nothing, yet its vacuum step lies 0.26 ± 0.05 V from that of the stack with no layer, for an unknown cause. So the zero of these shifts is unsure by about that much, and those from the blank were mostly more negative than the measured ones. This layer's mean shift is negative from the blank and positive from the stack with no layer, so the calculation doesn't show which way it moves a threshold.", "threshold_shift_of_all_cells_V": {"mean": -0.204, "standard_error": 0.069, "cells": 127, "mean_from_the_stack_with_no_layer": 0.061}, "r2SCAN": {"vacuum_step_hafnia_less_silica_eV": -1.934, "slab_gap_eV": 4.022, "highest_filled_state_shares": {"O": 0.95, "Si": 0.03, "Hf": 0.0, "Ga": 0.0, "Dy": 0.01}, "lowest_empty_state_shares": {"O": 0.44, "Si": 0.0, "Hf": 0.56, "Ga": 0.0, "Dy": 0.0}, "threshold_shift_V": 0.441, "largest_force_left_eV_per_angstrom": 1.009, "dopants": {"Dy": {"effective_coordination_number": 5.02, "oxygen_bond_angstrom": 2.247, "share_of_its_oxygens_on_Si": 0.5, "share_of_its_oxygens_on_Hf": 0.56}, "Ga": {"effective_coordination_number": 4.15, "oxygen_bond_angstrom": 1.872, "share_of_its_oxygens_on_Si": 0.33, "share_of_its_oxygens_on_Hf": 0.67}}, "Si_O_Si_bridges": 42, "oxygens_on_one_Si": 12, "O_O_bonds": 0}, "HSE06_on_that_structure": {"vacuum_step_hafnia_less_silica_eV": -2.105, "slab_gap_eV": 5.065}, "structure_from_the_learned_potentials": {"cell_angstrom": [10.5, 10.5, 29.0], "elements": "O Si Si O O Si Si O O Si O O Si O O O O O Si O O O O O O O O O Si O O Si O O O Si Si O O O Si O O O Si O O Si O O Si Si Si O Si O O O O Si O O Si Si Si O Si Si O O O O Hf Hf O Hf Hf O O O Hf Hf O O O O O O O O O O Hf O O O Hf Hf Hf O O O O O O Hf O Hf O O O O O O O O O Hf Hf Hf O O O Hf O O O Hf O O Hf Hf Hf O O Hf O O Hf O O Hf O Hf O Ga O O Ga Ga O O O O O O Ga Dy Dy O O Dy Dy O", "tags": "10001011111010010011000010101010111011110000100001011100011010100010011012111211221212221212222112122111222112121122222121111112121121222211112211111111111111111111", "positions_angstrom": [[10.232, 0.313, 9.742], [2.773, 7.508, 6.113], [5.548, 6.995, 6.917], [3.584, 1.217, 7.858], [2.306, 1.048, 10.16], [3.217, 6.475, 8.624], [10.36, 4.872, 10.647], [2.734, 0.958, 14.614], [4.254, 9.926, 9.965], [4.592, 9.476, 11.51], [7.378, 8.889, 15.592], [2.497, 7.604, 7.713], [4.181, 0.67, 13.798], [8.548, 8.969, 5.955], [0.393, 4.509, 6.692], [7.325, 6.189, 16.191], [6.854, 7.806, 7.429], [10.115, 5.268, 9.055], [3.762, 0.903, 9.435], [5.928, 4.962, 14.679], [9.142, 8.653, 8.526], [6.147, 5.694, 6.156], [2.276, 0.732, 5.726], [8.913, 0.657, 7.493], [1.369, 4.268, 10.703], [10.33, 0.14, 5.348], [8.657, 5.28, 13.965], [8.212, 4.478, 7.399], [7.538, 4.957, 15.079], [4.796, 1.503, 5.576], [9.221, 3.838, 11.144], [2.027, 4.667, 6.646], [2.807, 6.48, 10.204], [6.019, 10.133, 11.896], [4.941, 1.957, 9.845], [0.05, 9.358, 8.946], [5.31, 3.52, 9.578], [9.619, 7.716, 13.692], [3.558, 10.234, 12.579], [0.786, 5.799, 14.38], [6.69, 4.342, 6.856], [7.545, 0.778, 5.232], [4.416, 7.71, 5.961], [2.776, 3.269, 6.236], [7.411, 0.18, 11.258], [5.593, 3.934, 7.999], [2.401, 5.958, 5.678], [9.656, 5.201, 7.507], [9.346, 6.672, 6.897], [8.543, 9.807, 11.905], [8.824, 0.057, 5.96], [1.063, 0.117, 10.679], [9.95, 6.186, 13.474], [1.15, 8.993, 10.136], [1.202, 10.078, 6.053], [2.55, 5.073, 8.134], [4.798, 6.534, 8.278], [10.311, 5.977, 11.868], [4.026, 4.254, 10.175], [6.364, 1.635, 5.989], [8.227, 2.509, 9.206], [6.475, 1.238, 7.571], [7.914, 3.023, 10.707], [3.366, 1.736, 6.343], [7.773, 1.135, 8.555], [0.888, 9.844, 7.644], [2.812, 4.982, 10.908], [8.456, 7.984, 7.221], [6.737, 3.186, 5.744], [6.573, 3.93, 10.53], [7.33, 0.06, 9.653], [1.851, 8.677, 5.46], [8.058, 4.217, 19.555], [4.613, 2.226, 23.342], [9.98, 10.178, 17.657], [8.31, 0.312, 18.629], [0.961, 10.244, 19.273], [2.862, 1.078, 23.766], [0.612, 1.667, 19.097], [2.721, 4.957, 20.122], [2.86, 10.144, 22.239], [6.365, 10.142, 22.237], [8.175, 2.441, 18.574], [4.613, 3.479, 21.76], [4.518, 10.378, 17.718], [6.365, 8.77, 23.707], [9.863, 8.768, 23.718], [8.124, 8.731, 21.756], [4.434, 7.951, 11.936], [2.861, 6.33, 23.767], [1.072, 4.866, 17.976], [4.613, 0.755, 21.951], [9.86, 4.889, 22.243], [8.112, 6.007, 21.947], [6.364, 1.077, 23.765], [2.842, 0.024, 20.098], [5.166, 6.019, 16.444], [4.612, 7.477, 23.339], [1.794, 5.419, 16.092], [1.105, 8.731, 21.756], [8.115, 3.481, 21.758], [8.317, 6.125, 18.999], [3.712, 5.484, 17.779], [6.519, 10.419, 20.021], [1.112, 0.758, 21.95], [2.859, 4.89, 22.245], [4.611, 6.004, 21.952], [1.912, 6.606, 19.008], [9.91, 7.475, 16.518], [6.364, 3.519, 23.713], [3.023, 2.74, 18.779], [8.115, 0.758, 21.947], [0.291, 7.766, 19.352], [7.881, 8.681, 18.401], [1.112, 3.48, 21.763], [2.858, 8.77, 23.707], [6.362, 6.329, 23.766], [8.115, 2.225, 23.341], [6.362, 4.891, 22.242], [4.531, 4.156, 19.185], [4.614, 8.729, 21.756], [10.451, 10.345, 14.924], [2.01, 9.968, 17.454], [0.633, 8.943, 16.247], [5.009, 8.018, 16.762], [5.5, 2.338, 18.939], [2.012, 7.364, 17.03], [8.114, 7.477, 23.338], [9.958, 4.457, 20.16], [9.858, 3.517, 23.717], [6.546, 2.604, 17.005], [1.205, 3.486, 19.547], [1.109, 7.478, 23.34], [3.266, 7.938, 19.295], [9.859, 6.325, 23.768], [9.863, 10.139, 22.241], [9.862, 1.074, 23.768], [1.11, 6.006, 21.952], [4.741, 0.638, 19.58], [6.245, 4.757, 20.205], [6.006, 4.504, 17.693], [8.864, 7.785, 19.856], [2.862, 3.52, 23.718], [1.112, 2.224, 23.345], [7.025, 0.591, 17.071], [8.165, 7.724, 16.77], [0.8, 0.306, 12.232], [9.598, 10.006, 20.145], [5.884, 9.745, 16.298], [1.466, 10.347, 13.811], [5.107, 10.299, 14.765], [4.822, 2.497, 16.066], [2.367, 3.588, 15.673], [1.913, 8.68, 14.542], [7.821, 3.536, 15.781], [3.125, 5.116, 12.491], [3.497, 8.708, 17.669], [4.069, 3.802, 14.132], [2.954, 7.217, 13.265], [7.626, 1.764, 11.674], [3.572, 6.004, 15.113], [2.931, 1.722, 16.734], [8.676, 9.524, 13.931], [4.719, 2.046, 13.22]]}, "structure_after_r2SCAN": {"cell_angstrom": [10.5, 10.5, 29.0], "elements": "O Si Si O O Si Si O O Si O O Si O O O O O Si O O O O O O O O O Si O O Si O O O Si Si O O O Si O O O Si O O Si O O Si Si Si O Si O O O O Si O O Si Si Si O Si Si O O O O Hf Hf O Hf Hf O O O Hf Hf O O O O O O O O O O Hf O O O Hf Hf Hf O O O O O O Hf O Hf O O O O O O O O O Hf Hf Hf O O O Hf O O O Hf O O Hf Hf Hf O O Hf O O Hf O O Hf O Hf O Ga O O Ga Ga O O O O O O Ga Dy Dy O O Dy Dy O", "tags": "10001011111010010011000010101010111011110000100001011100011010100010011012111211221212221212222112122111222112121122222121111112121121222211112211111111111111111111", "positions_angstrom": [[10.208, 0.307, 9.756], [2.773, 7.508, 6.113], [5.548, 6.995, 6.917], [3.584, 1.217, 7.858], [2.245, 1.127, 10.136], [3.217, 6.475, 8.624], [10.468, 4.863, 10.607], [3.114, 1.814, 14.442], [4.273, 10.106, 9.986], [4.597, 9.833, 11.557], [7.835, 9.716, 15.314], [2.497, 7.604, 7.713], [4.542, 1.42, 13.624], [8.548, 8.969, 5.955], [0.393, 4.509, 6.692], [7.572, 7.061, 16.073], [6.854, 7.806, 7.429], [10.115, 5.268, 9.055], [3.721, 1.034, 9.438], [6.197, 5.726, 14.586], [9.142, 8.653, 8.526], [6.147, 5.694, 6.156], [2.276, 0.732, 5.726], [8.913, 0.657, 7.493], [1.5, 4.313, 10.708], [10.33, 0.14, 5.348], [8.786, 6.302, 13.792], [8.212, 4.478, 7.399], [7.794, 5.829, 14.977], [4.796, 1.503, 5.576], [9.341, 3.83, 11.135], [2.027, 4.667, 6.646], [2.791, 6.587, 10.18], [6.073, 10.311, 11.926], [4.842, 2.12, 9.878], [0.05, 9.358, 8.946], [5.348, 3.634, 9.612], [10.782, 8.133, 13.157], [3.756, 10.929, 12.516], [0.928, 6.034, 14.376], [6.69, 4.342, 6.856], [7.545, 0.778, 5.232], [4.416, 7.71, 5.961], [2.776, 3.269, 6.236], [7.507, 0.194, 11.296], [5.593, 3.934, 7.999], [2.401, 5.958, 5.678], [9.656, 5.201, 7.507], [9.346, 6.672, 6.897], [8.55, 9.719, 11.949], [8.824, 0.057, 5.96], [1.062, 0.132, 10.65], [10.304, 6.579, 13.282], [1.172, 9.018, 10.12], [1.202, 10.078, 6.053], [2.55, 5.073, 8.134], [4.798, 6.534, 8.278], [10.448, 6.022, 11.753], [4.176, 4.504, 10.263], [6.364, 1.635, 5.989], [8.287, 2.502, 9.181], [6.475, 1.238, 7.571], [8.021, 3.032, 10.683], [3.366, 1.736, 6.343], [7.773, 1.135, 8.555], [0.888, 9.844, 7.644], [2.883, 5.144, 10.964], [8.456, 7.984, 7.221], [6.737, 3.186, 5.744], [6.682, 3.939, 10.505], [7.365, 0.084, 9.688], [1.851, 8.677, 5.46], [8.613, 5.055, 19.428], [5.14, 3.081, 23.212], [10.518, 10.968, 17.566], [8.843, 1.173, 18.46], [1.482, 10.958, 19.201], [3.389, 1.933, 23.636], [1.14, 2.402, 19.015], [3.218, 5.75, 20.01], [3.387, 10.998, 22.109], [6.892, 10.997, 22.107], [8.689, 3.302, 18.403], [5.14, 4.334, 21.63], [5.068, 11.211, 17.657], [6.892, 9.624, 23.577], [10.39, 9.623, 23.588], [8.651, 9.586, 21.626], [4.198, 8.394, 12.034], [3.387, 7.185, 23.638], [1.472, 5.54, 17.923], [5.14, 1.609, 21.821], [10.387, 5.743, 22.113], [8.639, 6.862, 21.818], [6.891, 1.932, 23.635], [3.372, 0.844, 19.985], [5.399, 6.84, 16.261], [5.139, 8.332, 23.209], [2.077, 5.988, 16.024], [1.631, 9.586, 21.626], [8.642, 4.336, 21.628], [8.841, 6.958, 18.835], [4.084, 6.33, 17.712], [7.047, 11.286, 19.897], [1.639, 1.613, 21.82], [3.386, 5.745, 22.116], [5.138, 6.859, 21.822], [2.358, 7.362, 18.848], [10.166, 8.404, 15.95], [6.891, 4.374, 23.583], [3.561, 3.516, 18.687], [8.642, 1.612, 21.817], [0.742, 8.619, 19.178], [8.358, 9.523, 18.218], [1.638, 4.334, 21.633], [3.385, 9.625, 23.577], [6.889, 7.184, 23.636], [8.642, 3.079, 23.211], [6.889, 5.746, 22.112], [5.028, 4.99, 19.063], [5.14, 9.584, 21.626], [10.988, 11.05, 14.852], [2.548, 10.702, 17.376], [1.119, 9.692, 16.194], [5.423, 8.847, 16.598], [6.043, 3.187, 18.811], [2.256, 7.985, 16.92], [8.641, 8.332, 23.208], [10.486, 5.284, 20.058], [10.385, 4.372, 23.587], [7.0, 3.435, 16.862], [1.729, 4.216, 19.463], [1.636, 8.333, 23.21], [3.666, 8.734, 19.166], [10.386, 7.18, 23.638], [10.39, 10.994, 22.111], [10.389, 1.928, 23.638], [1.637, 6.86, 21.822], [5.268, 1.514, 19.484], [6.782, 5.585, 20.05], [6.309, 5.31, 17.47], [9.321, 8.647, 19.698], [3.389, 4.374, 23.588], [1.638, 3.079, 23.215], [7.533, 1.415, 16.912], [8.501, 8.572, 16.585], [0.875, 0.266, 12.24], [10.076, 10.83, 20.02], [6.4, 10.597, 16.057], [1.987, 10.992, 13.699], [5.397, 11.076, 14.665], [5.312, 3.155, 15.905], [2.813, 4.224, 15.705], [2.422, 9.373, 14.568], [8.246, 4.444, 15.656], [3.145, 5.44, 12.521], [4.064, 9.576, 17.626], [4.408, 4.433, 14.075], [2.655, 7.647, 13.201], [7.818, 1.769, 11.67], [3.76, 6.655, 15.003], [3.443, 2.386, 16.653], [9.506, 9.791, 13.762], [5.103, 2.753, 12.985]]}, "notes_on_the_results": {"known_limit": "Where our DFT code holds a lanthanide's 4f shell in the core, it uses pslibrary's PAW files with an added f projector. That projector was set by agreement with VASP, so a repeat in VASP isn't wholly independent. "}, "run_times": ["melt and quench of 2 cells with the learned potential PET-MAD, 64 runs (164 atoms): 2,379 to 7,115 s each on 4 vCPUs (AMD EPYC, Intel Xeon).", "r²SCAN relaxation in our DFT code, 128 runs (164 atoms): 133 to 1,207 s each on 16 vCPUs (AMD EPYC, Intel Xeon).", "HSE06 single point in our DFT code, 4 runs (164 atoms): 446 to 975 s each on 16 vCPUs (AMD EPYC, Intel Xeon)."]}